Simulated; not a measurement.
{"formula": "ZnS", "space_group": "P6_3mc", "property": "surface energy and band edges", "of": {"face": "(1 1 -2 0)", "termination": "ZnS, with ZnS at 1.91 Å beneath it as cut"}, "method": {"name": "r²SCAN on a slab, with HSE06 for the band edges that are marked so", "program": "dft", "known_error": "In our tests on ten faces, ionisation energies were on average 0.4 eV off in HSE06 and 0.8 in r²SCAN, and up to 1.1 and 1.7 too low (MgO), and seven faces' affinities 0.3 and 0.4 eV off on average, and up to 0.9 and 1.2; the surface energy is untested."}, "notes": ["The cut breaks 9.7 Zn–S (2.33 to 2.34 Å) bonds per nm², for the two new faces together.", "The slab is bare and stoichiometric. A learned potential (PET-OMat) chose its cut and starting positions, from which r²SCAN relaxed it, with its middle held. A reconstruction may have been missed.", "The remaining notes are on the crystal's structure and ground state.", "The gap in r²SCAN is typically 20 to 30% too narrow, by our tests."], "structure": {"cell": {"a": 3.811, "c": 31.137}, "sites": [["Zn", "2a", 0, 0, 0], ["Zn", "2a", 0, 0, 0.2002], ["Zn", "2b", "1/3", "2/3", 0.1001], ["Zn", "2b", "1/3", "2/3", 0.4001], ["Zn", "2b", "1/3", "2/3", 0.8001], ["S", "2a", 0, 0, 0.0749], ["S", "2a", 0, 0, 0.2751], ["S", "2b", "1/3", "2/3", 0.1752], ["S", "2b", "1/3", "2/3", 0.475], ["S", "2b", "1/3", "2/3", 0.8751]], "relaxed_in": "r²SCAN", "starting_structure": "a measured one from the Crystallography Open Database", "slab": {"atoms": 180, "thickness_A": 17.1, "surface_cell": {"a": 6.6, "b": 31.14, "gamma": 90.0}}}, "values": {"surface_energy_J_per_m2": 0.54, "ionisation_energy_eV": 6.33, "electron_affinity_eV": 3.61, "ionisation_energy_hse06_eV": 6.78, "electron_affinity_hse06_eV": 3.39, "gap_at_face_eV": 2.72, "tensile_surface_stress_averaged_over_directions_N_per_m": 0.1, "outer_atoms_move_out_from_slab_middle_A": {"Zn": -0.44, "S": 0.12}}, "measured": ["Measured on ZnS (zincblende, F-43m): electron affinity 3.9 eV.", "Measured on ZnS (phase not stated): electron affinity 3.9 eV (300 K).", "Measured on ZnS (phase not stated): ionisation energy 7.5 eV (photothreshold).", "Measured on ZnS (phase not stated): ionisation energy 7.5 eV."], "ground_state": {"method": "r²SCAN", "program": "dft", "energy_above_hull_meV_per_atom": 0, "magnetic_order": "none"}, "run_times": {"this_property": ["The learned potential PET-OMat, first guess at the structure, which DFT may not use (20 atoms): 12 s on 4 vCPUs (AMD EPYC).", "The learned potential PET-OMat, screening and relaxations of candidate slabs, 6 runs: from 9 s (at most 128 atoms) to 3.4 min (at most 200 atoms, 6 faces) on 16 vCPUs (Intel Xeon), summing to 9.1 min.", "r²SCAN relaxation in a fixed cell, 8 runs (cell with vacuum): from 57 s (80 atoms, 5 k-points, 5 steps) to 6.8 min (280 atoms, 2 k-points, 6 steps) on 16 vCPUs (AMD EPYC), summing to 25 min.", "r²SCAN single point, 18 runs: from 12 s (20 atoms, 52 k-points) to 18 min (180 atoms, 18 k-points, cell with vacuum) on 16 vCPUs (AMD EPYC), summing to 66 min.", "r²SCAN single point, 3 runs (20 atoms): from 14 s (40 k-points) to 33 s (88 k-points) on 4 vCPUs (AMD EPYC), summing to 69 s.", "r²SCAN single point with band energies, 4 runs (cell with vacuum): from 4.6 min (120 atoms, 8 k-points, bands at 15 k-points) to 16 min (280 atoms, 2 k-points, bands at 9 k-points) on 16 vCPUs (AMD EPYC), summing to 43 min.", "r²SCAN single point with band energies (20 atoms, 36 k-points, bands at 1 k-point): 8 s on 4 vCPUs (AMD EPYC).", "HSE06 single point (20 atoms, 36 k-points): 25 s on 16 vCPUs (AMD EPYC).", "HSE06 single point, 2 runs (cell with vacuum): 31 min (80 atoms, 5 k-points) and 48 min (120 atoms, 2 k-points) on 32 vCPUs.", "HSE06 single point, out of memory, 2 runs (180 atoms, 2 k-points, cell with vacuum): 1.8 to 1.9 min each on 16 vCPUs (AMD EPYC).", "Together these used 82 vCPU-hours.", "These runs were for 6 cuts of its faces together."]}}